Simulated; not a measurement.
{"formula": "Fe2Si", "space_group": "Cmcm", "property": "band gap", "method": {"name": "HSE06, without phonons or spin–orbit coupling", "program": "dft", "known_error": "In our tests HSE06 closed several narrow gaps, of up to 0.3 eV, and an optical one of 0.75 eV. A zero can also be false where the real crystal has a lower symmetry."}, "notes": ["The remaining notes are on the crystal's structure and ground state.", "r²SCAN puts the magnetic metals Cr, Fe and Co too low in energy beside many of their compounds, so one that has been made can seem unstable, most of all where that element is among its competing phases.", "r²SCAN can give a metal moments that are too large, or that the real one lacks, and can choose the wrong order."], "caution": "The crystal's structure or ground state is in some doubt; see the notes after the results.", "structure": {"cell": {"a": 3.083, "b": 11.508, "c": 3.854}, "sites": [["Fe", "4c", 0, 0.0703, 0.25], ["Fe", "4c", 0, 0.7398, 0.25], ["Si", "4c", 0, 0.4065, 0.25]], "relaxed_in": "r²SCAN", "starting_structure": "a calculated one from the Alexandria database"}, "values": {"band_gap_eV": 0.0}, "ground_state": {"method": "r²SCAN", "program": "dft", "energy_above_hull_meV_per_atom": 70, "band_gap_eV": 0.0, "magnetic_order": "ferromagnetic"}, "notes_on_the_results": {"notes": ["Neither spin has a gap at the Fermi level in HSE06.", "The remaining notes are on the crystal's structure and ground state.", "Another structure of this formula, one from the Materials Project in space group P-3m1, lies 42 meV per atom below the crystal."]}, "run_times": {"this_property": ["HSE06 single point with band energies (6 atoms, 288 k-points, bands at 10 k-points, spin-polarised): 30 s on 16 vCPUs (AMD EPYC).", "HSE06 single point (6 atoms, 288 k-points, spin-polarised): 20 s on 16 vCPUs (AMD EPYC).", "Together these used 13 vCPU-minutes."]}}